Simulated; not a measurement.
{"formula": "NaSCN·2H2O", "space_group": "C2/c", "property": "electric field gradients and quadrupole couplings", "method": {"name": "r²SCAN+rVV10", "program": "dft", "known_error": "In our tests on 74 crystals, 83 quadrupole couplings of various elements lay typically 10% from the measured ones, and within 25% four times in five, though small ones can be far off."}, "notes": ["The gradients are for atoms at rest. Vzz is the tensor's principal value of largest size. A coupling is the size of eQVzz/h, for the isotope's tabulated quadrupole moment Q (Stone, IAEA, INDC(NDS)-0833, 2021). A site's number counts its element's sites in the structure's order.", "Our tests had no ²H, and no ¹⁴N in a molecule. Where water or a CH₃, NH₃ or NH₄ group turns, a measured coupling is an average, and can be far smaller.", "The remaining notes are on the crystal's structure and ground state.", "The gap in r²SCAN+rVV10 is typically 20 to 30% too narrow, by our tests."], "caution": "Some of these results are doubtful; see the notes after them.", "structure": {"cell": {"a": 11.972, "b": 13.67, "c": 6.222, "beta": 110.73}, "sites": [["Na", "4e", 0, 0.0661, 0.25], ["Na", "4e", 0, 0.8033, 0.25], ["C", "8f", 0.2252, 0.0727, 0.7051], ["O", "8f", 0.1154, 0.1875, 0.1507], ["O", "8f", 0.1361, 0.3303, 0.7426], ["N", "8f", 0.1224, 0.0657, 0.6701], ["H", "8f", 0.1164, 0.255, 0.2019], ["H", "8f", 0.1238, 0.3776, 0.8492], ["H", "8f", 0.1243, 0.3676, 0.6026], ["H", "8f", 0.1996, 0.1756, 0.1743], ["S", "8f", 0.1312, 0.4204, 0.2418]], "relaxed_in": "r²SCAN+rVV10", "starting_structure": "a measured one from the Crystallography Open Database"}, "values": {"sites": {"Na1": {"Vzz_1e21_V_per_m2": 0.47, "asymmetry": 0.11, "Vzz_axis": "at 80° to its shortest bond (to O)", "isotope": "23Na", "quadrupole_coupling_size_MHz": 1.17, "highest_NQR_line_MHz": 0.588}, "Na2": {"Vzz_1e21_V_per_m2": -0.52, "asymmetry": 0.81, "Vzz_axis": "towards a neighbouring O", "isotope": "23Na", "quadrupole_coupling_size_MHz": 1.3, "highest_NQR_line_MHz": 0.719}, "C": {"Vzz_1e21_V_per_m2": -3.52, "asymmetry": 0.01}, "O1": {"Vzz_1e21_V_per_m2": -13.9, "asymmetry": 0.79, "isotope": "17O", "quadrupole_coupling_size_MHz": 8.63, "highest_NQR_line_MHz": 2.36}, "O2": {"Vzz_1e21_V_per_m2": -13.6, "asymmetry": 0.88, "isotope": "17O", "quadrupole_coupling_size_MHz": 8.44, "highest_NQR_line_MHz": 2.28}, "N": {"Vzz_1e21_V_per_m2": -4.52, "asymmetry": 0.03, "isotope": "14N", "quadrupole_coupling_size_MHz": 2.23, "highest_NQR_line_MHz": 1.69}, "H1": {"Vzz_1e21_V_per_m2": 3.8, "asymmetry": 0.12, "isotope": "2H", "quadrupole_coupling_size_MHz": 0.262, "highest_NQR_line_MHz": 0.205}, "H2": {"Vzz_1e21_V_per_m2": 3.91, "asymmetry": 0.1, "isotope": "2H", "quadrupole_coupling_size_MHz": 0.27, "highest_NQR_line_MHz": 0.209}, "H3": {"Vzz_1e21_V_per_m2": 3.82, "asymmetry": 0.1, "isotope": "2H", "quadrupole_coupling_size_MHz": 0.264, "highest_NQR_line_MHz": 0.204}, "H4": {"Vzz_1e21_V_per_m2": 3.52, "asymmetry": 0.12, "isotope": "2H", "quadrupole_coupling_size_MHz": 0.243, "highest_NQR_line_MHz": 0.19}, "S": {"Vzz_1e21_V_per_m2": 21.7, "asymmetry": 0.01, "isotope": "33S", "quadrupole_coupling_size_MHz": 36.4, "highest_NQR_line_MHz": 18.2}}}, "ground_state": {"method": "r²SCAN+rVV10", "program": "dft", "energy_above_hull_meV_per_atom": 89, "magnetic_order": "none"}, "notes_on_the_results": {"notes": ["Where the asymmetry is near 1, Vzz's sign and axis say little."]}, "run_times": {"this_property": ["r²SCAN+rVV10 single point with electric field gradients (40 atoms, 90 k-points): 16 s on 16 vCPUs (AMD EPYC)."]}}